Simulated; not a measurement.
{"formula": "Ca3Ta4O12F2", "space_group": "R-3m", "property": "relaxed structure and formation energy", "method": {"name": "r²SCAN", "program": "dft", "known_error": "On oxides and halides in our tests, it missed measured formation enthalpies by 0.07 eV per atom and volumes by 1% on average. Its competing phases and elements may have used one too. Put on one zero, their energies agreed within 0.13 meV per atom in nine of ten, but about one magnetic run in fifty ended in another state."}, "notes": ["A learned potential took the relaxation's first steps, and DFT finished it. No distortion of lower symmetry was looked for, except any that an order of spins or orbitals brings, so the crystal may be unstable against one.", "The values with spin–orbit coupling rest on a further run, with no atom moved. All the others leave it out.", "The hull is built from a list of measured and predicted phases of these elements, in the same method. Most of those were relaxed by a learned potential and then loosely by DFT, which in a few left the potential's cell as it was.", "In our tests the cohesive energies of 22 transition metals missed by 0.4 eV per atom on average, and a compound carries its elements' errors in proportion.", "A label such as Ta1 counts that element's sites, in the structure's order.", "The formation energy is relative to fcc Ca, bcc Ta, O₂ molecules and F₂ molecules.", "The relaxed crystal is itself among the listed phases, one from the Materials Project.", "In a wide-gap oxide of Ti, V, Nb, Ta, Mo or W, the gap in r²SCAN is typically 0 to 15% below the measured edge of absorption, by our tests."], "structure": {"cell": {"a": 7.422, "c": 17.81}, "sites": [["Ca", "9d", 0.5, 0, 0.5], ["Ta", "3b", 0, 0, 0.5], ["Ta", "9e", 0.5, 0, 0], ["O", "18h", 0.1236, 0.8764, 0.6913], ["O", "18h", 0.1302, 0.8698, 0.4415], ["F", "6c", 0, 0, 0.138]], "relaxed_in": "r²SCAN", "before_relaxation": {"source": "a calculated one from the Materials Project", "space_group": "R-3m", "cell": {"a": 7.491, "c": 18.004}, "sites": [["Ca", "9d", 0.5, 0, 0.5], ["Ta", "3b", 0, 0, 0.5], ["Ta", "9e", 0.5, 0, 0], ["O", "18h", 0.1235, 0.8765, 0.6911], ["O", "18h", 0.1297, 0.8703, 0.4413], ["F", "6c", 0, 0, 0.1375]]}}, "values": {"formation_energy_eV_per_atom": -3.406, "energy_above_hull_meV_per_atom": 21, "cohesive_energy_eV_per_atom": 6.93, "band_gap_eV": 4.01, "gap_is_direct": false, "least_direct_gap_eV": 4.27, "density_g_per_cm3": 6.3, "volume_Å3_per_atom": 13.48, "magnetic_order": "none", "formation_energy_with_spin_orbit_eV_per_atom": -3.404, "band_gap_with_spin_orbit_eV": 3.92, "least_direct_gap_with_spin_orbit_eV": 4.13, "dimensions_of_bonding": 3, "is_polar": false, "nearest_neighbours_Å": {"Ta–O": 1.97, "Ca–F": 2.2}, "neighbours": {"Ca": "2 F at 2.20 Å (180° apart) and 6 O (2 at 2.59 and 4 at 2.63 Å)", "Ta1": "6 O at 1.97 Å [TaO₆ octahedron, angles 85 to 95°]", "Ta2": "6 O at 1.98 Å [TaO₆ octahedron, angles 87 to 93°]", "O1": "2 Ta at 1.98 Å (140° apart) and 1 Ca at 2.59 Å", "O2": "2 Ta at 1.97 and 1.98 Å (136° apart) and 2 Ca at 2.63 Å", "F": "3 Ca at 2.20 Å"}, "shortest_distances_of_other_pairs_Å": {"Ca–Ta": 3.66, "Ta–Ta": 3.66, "Ca–Ca": 3.71}, "lowest_mixture_of_other_formulas": [{"formula": "CaTa2O6", "space_group": "Pnma", "share_of_atoms": 0.857, "formation_energy_eV_per_atom": -3.29, "structure_is_from": "the Materials Project"}, {"formula": "CaF2", "space_group": "Fm-3m", "share_of_atoms": 0.143, "formation_energy_eV_per_atom": -4.245, "structure_is_from": "the Materials Project"}], "energy_above_that_mixture_meV_per_atom": 21}, "notes_on_the_results": {"notes": ["Through its 6 O and 2 F, Ca shares edges with 4 Ca and 6 Ta. Through its 6 O, Ta1 shares edges with 6 Ca, and corners with 6 Ta (Ta–O–Ta 136°). Through its 6 O, Ta2 shares edges with 4 Ca, and corners with 6 Ta (Ta–O–Ta 136 to 140°).", "Another structure of this formula, one from the Materials Project in space group P4_332, lies 18 meV per atom below the crystal. That structure has a formation energy of −3.424 eV per atom and 13.5 Å³ per atom, and is listed with 84 atoms in its primitive cell. On its own mesh of k-points, that structure's gap is 4.5 eV in r²SCAN.", "No moments survive from a start with parallel spins.", "The band gap is indirect, from a point near k = (0.34, 0.34, 0) to Γ. The least direct gap lies at the zone-boundary point k = (0.5, 0, 0.5). Here k is in the reciprocal axes of the conventional cell."]}, "run_times": {"relaxation_and_ground_state": ["The learned potential PET-MAD, first guess at the structure, which DFT may not use (21 atoms): 9 s on 4 vCPUs (AMD EPYC).", "r²SCAN single point, 3 runs (21 atoms): from 9 s (3×3×3 k-mesh) to 18 s (50 k-points, spin-polarised) on 4 vCPUs (AMD EPYC), summing to 42 s.", "r²SCAN relaxation (21 atoms, 50 k-points, 4 steps): 8 s on 16 vCPUs (AMD EPYC).", "r²SCAN single point with band energies (21 atoms, 50 k-points, bands at 33 k-points): 12 s on 16 vCPUs (AMD EPYC).", "r²SCAN single point with band energies (21 atoms, 50 k-points, bands at 23 k-points): 18 s on 4 vCPUs (AMD EPYC).", "r²SCAN+SOC single point with band energies (21 atoms, 3×3×3 k-mesh, bands at 10 k-points): 11 s on 16 vCPUs (AMD EPYC).", "Together these used 13 vCPU-minutes."]}}